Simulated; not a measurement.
{"formula": "RbCuIrBr6", "space_group": "C2", "property": "refractive index and optical absorption", "method": {"name": "r²SCAN+rVV10 by independent particles, moved to HSE06's gap, without excitons, local fields, phonons or spin–orbit coupling", "program": "dft", "known_error": "We have no test on magnets, and in our tests on 54 other crystals with direct gaps over 1.2 eV, it missed the refractive index measured below the gap by 3% on average."}, "notes": ["Spin–orbit coupling, which is left out, narrows the band gap by an estimated 0.08 eV, and may move the onsets by as much.", "The onsets share the error of HSE06's gap. In our tests on 44 magnetic insulators of 3d metals, HSE06 missed the measured gap, mostly an edge of absorption, by 0.7 eV on average, and was usually too wide.", "Coordinates of k are in the reciprocal axes of the conventional cell.", "The remaining notes are on the crystal's structure and ground state.", "r²SCAN binds monovalent Cu in halides too weakly against divalent Cu and the metal, by 0.3 to 0.5 eV for each Cu atom in our tests against measurement. So it makes the real CuCl, CuBr and CuI unstable, and halides with less Cu too stable.", "Without a U, the gap in r²SCAN+rVV10 of a compound with moments on an open d shell can be several times too narrow.", "r²SCAN+rVV10 can choose the wrong magnetic order, or give one to a crystal that really has none."], "caution": "Some of these results are doubtful; see the notes after them.", "structure": {"cell": {"a": 6.455, "b": 11.427, "c": 7.662, "beta": 90.56}, "sites": [["Rb", "2a", 0, 0, 0], ["Cu", "2b", 0, 0.3384, 0.5], ["Ir", "2b", 0, 0.6764, 0.5], ["Br", "4c", 0.1453, 0.5192, 0.3175], ["Br", "4c", 0.1824, 0.8282, 0.3254], ["Br", "4c", 0.1926, 0.1877, 0.2999]], "relaxed_in": "r²SCAN+rVV10", "starting_structure": "a calculated one from the Alexandria database"}, "values": {"refractive_index_at_long_wavelengths": 2.14, "electronic_permittivity": 4.6, "refractive_index_at_589_nm": 2.09, "refractive_index_at_589_nm_by_polarisation": {"along b": 2.09, "at 13° from c": 1.96, "at 13° from a": 2.2}, "birefringence_at_long_wavelengths": 0.309, "birefringence_at_589_nm": 0.24, "abbe_number": null, "onset_of_direct_absorption_at_1_per_μm_eV": 1.46, "onset_above_band_gap_eV": 0.06, "onset_of_direct_absorption_at_10_per_μm_eV": 1.83, "direct_absorption_at_589_nm_per_μm": 10, "efficiency_of_an_ideal_solar_cell_0.5_μm_thick_by_direct_absorption_percent": 27.8}, "ground_state": {"method": "r²SCAN+rVV10", "program": "dft", "energy_above_hull_meV_per_atom": 66, "magnetic_order": "ferromagnetic", "kind_of_order_is_decided_in_this_method": false}, "notes_on_the_results": {"notes": ["Every transition is moved up by 1.16 eV, which makes the least direct gap 1.45 eV, as in HSE06. The band gap in HSE06 is 1.40 eV, and without phonons nothing is absorbed between the two.", "The transition across r²SCAN+rVV10's least direct gap, at a point near k = (0.44, 0, 0.44), is forbidden or nearly so: its Kane energy 2|p|²/m is under 0.01 eV. No transition at that point up to 3.0 eV higher has a mean Kane energy of 1 eV.", "The polarisations' onsets lie close together: their spread, from where one reaches 1 per μm to where all do, is 0.07 eV.", "Up to 8 eV, the mean ε₂, smoothed by 0.1 eV, has 5 peaks, of which the lowest in energy and the most prominent are 3.2 at 1.9 eV, 2.4 at 3.7 eV, 4.0 at 5.7 eV and 3.9 at 7.1 eV.", "Light of 589 nm lies above the direct gap, so the index there is the real part of a complex one, which we haven't tested and which can change fast with the wavelength. The mean index doesn't rise from 656 nm to 486, where it is 2.36 and 2.20, so it has no Abbe number.", "The mean indices, the absorption, its onsets and the efficiency are from n and k averaged over the three principal polarisations, whose permittivities are the eigenvalues of the complex tensor. The electronic permittivity is the mean of those eigenvalues in the static limit, and so needn't be the mean index squared. At 589 nm the three polarisations have indices of 1.96, 2.09 and 2.20, and coefficients 4πk/λ of 0.54, 24 and 7.1 per μm. Where the polarisations differ much, a real film or powder can be far from their mean, depending on its grains' size and orientation.", "Sunlight (AM1.5G) offers 33.0 mA/cm² above the band gap of 1.40 eV, of which a film 500 nm thick on a mirror, with no reflection at its front, absorbs 27.5 by direct transitions. With only the radiative loss of a perfect absorber with that gap, a film's efficiency would be 27.8%. That is as uncertain as the absorption near the edge.", "The shift exceeds the gap that it corrects, so the strength of the absorption near the edge is uncertain. Where that absorption is strong, the index is uncertain too, even at long wavelengths. In a magnet one shift for all transitions is crude, and those within an ion's own shell, which colour many such crystals, are missing. If p, d or f levels of Ir form a band edge, spin–orbit coupling mixes them, which can brighten a weak or forbidden transition, though not one that parity forbids.", "The remaining notes are on the crystal's structure and ground state.", "The crystal's relaxation began in space group P312 with 9 atoms in the primitive cell, and didn't keep that symmetry.", "The magnetic order is undecided, since the lowest states are too close to rank with confidence."]}, "run_times": {"this_property": ["HSE06 single point with band energies (9 atoms, 24 k-points, bands at 4 k-points, spin-polarised): 41 s on 16 vCPUs (Intel Xeon).", "r²SCAN+rVV10 single point with independent-particle optics (9 atoms, 144 k-points, 72-point k-mesh for the optics, 99 bands, k·p interpolation between the k-points, spin-polarised): 65 s on 16 vCPUs (Intel Xeon).", "r²SCAN+rVV10 single point with independent-particle optics (9 atoms, 144 k-points, 1 k-point for the optics, 18 empty bands, spin-polarised): 56 s on 16 vCPUs (Intel Xeon).", "Together these used 43 vCPU-minutes."]}}